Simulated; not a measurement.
{"step": "Al(CH3CH(CH2)CH3)(N(CH3)2)* → Al(N(CH3)2)* + CH3CH(CH2)CH3*", "abbreviations": {"CH3CH(CH2)CH3": "isobutyl, C4H9"}, "face": "γ-TiAl(110)", "about": "Part of a network of reactions for the thermal atomic layer deposition of TiAl on itself. The slab was cut from the crystal at rev-vdW-DF2's lattice (a = 2.808, c = 4.064 Å), and is 8.4 Å thick, with its lowest 57% of atoms held and Al outermost. Its indices are those of the usual four-atom cell, whose a is √2 times that one. In rev-vdW-DF2 it had the lowest surface energy, by only 1 to 3%, of 8 endings of 5 low-index faces that aren't polar, each in its smallest cell, at chemical potentials midway between those of the film's equilibria with its two neighbouring solids. In rev-vdW-DF2's tests of this slab with Cl, CO and an adatom, a finer k-mesh than the energies' moved an energy of adsorption by up to 0.02 eV (1.3%), a wider cell (where the site was the same) by 0.02 eV (1.4%), and more held layers by 0.09 eV (6.0%), where the percentages are of those energies' mean size. The film is taken to be this form of the crystal, though it may grow in another, or be amorphous. The clean slab has no moment in rev-vdW-DF2, but r²SCAN+rVV10 has a magnetic state that is 5 meV an atom lower, which isn't used.", "method": "Plane-wave PAW DFT in our DFT code. rev-vdW-DF2 made the structures and vibrations, from starts that learned potentials proposed, and r²SCAN+rVV10, optB88-vdW and RPBE are single points on those structures. optB88-vdW is close kin to rev-vdW-DF2, so their agreement shows little, and RPBE has no dispersion, so it binds large fragments too weakly. A star marks what is adsorbed. Each fragment is alone in its cell on a clean face, where a film that grows is crowded and rough. Energies are electronic, with no zero-point energy unless they say so. The slab is Al48Ti36, with its lowest 48 atoms held, in a cell of 1.37 nm² by 27.5 Å, with a dipole correction. Its k-mesh is 2×2 shifted for structures and 3×3 for energies, which are extrapolated from a Gaussian smearing of 0.2 eV. Each energy had a search for lower electronic states. rev-vdW-DF2's also tested for a magnet, and the other methods have spin only where it found one. Wavenumbers are with the slab held still, so by the reduced mass the stretch of a bond to one of its atoms is too low, by up to about half where that atom is much the lighter. Reactants and products are each at their lowest found, and apart, from runs that aren't among those timed here. Atoms count as bonded within 1.22 times the sum of their covalent radii plus 0.1 Å, and hollows of different stacking aren't told apart.", "search": "The learned potential PET-MAD began 18 scans and 40 guesses with the bonds half made, and refined the lowest, which it also tried at 24 other places. Another learned potential climbed from 32 copies of the lowest tops. DFT tried 2 of the lowest paths, and a lower one may exist. Moves between sites and conformers are taken to be faster than the step. One calculator jumped between all these structures, which is the likely cause of any warning on its trajectory's energy.", "known_errors": ["Against 15 barriers of small molecules on Ru, Rh, Ir and NiAl, derived from measurements (three are those of functionals that match molecular beams, one of them RPBE), the mean absolute error was 0.41 eV (46% of the mean size) in rev-vdW-DF2, 0.50 (55%) in r²SCAN+rVV10, 0.35 (39%) in optB88-vdW and 0.16 (18%) in RPBE. On average rev-vdW-DF2 put the 7 from the gas 0.56 eV (77%) too low, the 5 splittings on the surface 0.29 eV (31%) too low and the 3 recombinations 0.28 eV (22%) too high. In rev-vdW-DF2, 29 differences between them of over 0.2 eV (0.87 on average) were 58% off, and 86% had the right sign. So rev-vdW-DF2 missed our pass mark (0.2 eV and 25%, with differences under 50% off and 85% right in sign). RPBE met it. Trends between faces are barely tested. No measured case had a halogen, a precursor or a large ligand, or was on Mo or a silicide.", "In all 26 whole reactions that were checked against tabulated enthalpies (of metal halides, carbonyls and RuO₄), all four methods put the way from the gaseous precursor to the film too far uphill, by a mean 1.6 to 1.9 eV a molecule (47% to 57% of the mean size). Their spread doesn't show this error, and how it's shared among the steps is unknown.", "A random 162 steps were searched again on PET-MAD alone, about three times as hard and from another seed. In rev-vdW-DF2 its top was over 0.1 eV lower (about 14% of a typical barrier) in 24, and that much higher in 11. Only 10 of the lower ones were converged saddles that lead to the products, and those were at most 0.5 eV lower.", "As a test of the program alone, VASP made r²SCAN+rVV10 single points on the same structures for 1099 steps of smaller fragments without spin. Its barriers differed from our DFT code's by a mean 0.004 eV (0.6% of their mean size), and by at most 0.03."], "outcome": "The top is a saddle that was converged on DFT's forces, with a negative curvature along its mode. DFT relaxations from its two sides gave the structures before and after it. Those could stop at 0.05 eV/Å, so either may be a shelf and no true minimum.", "top_above_the_reactants_eV": {"rev-vdW-DF2": 0.81, "r²SCAN+rVV10": 0.87, "optB88-vdW": 0.83, "RPBE": 0.84, "range": "0.06 eV, 7% of their mean size (0.06 eV without RPBE)"}, "reaction_energy_eV": {"rev-vdW-DF2": 0.86, "r²SCAN+rVV10": 0.97, "optB88-vdW": 0.87, "RPBE": 0.76, "range": "0.21 eV, 24% of their mean size (0.11 eV without RPBE)", "signs": "agree"}, "rates": {"about": "By transition-state theory, at kT/h over the highest in free energy of the top and the two sides, with no tunnelling, diffusion or count of equivalent paths. Where two fragments meet, a constant is per site, and is to be multiplied by both coverages. The adsorbate's atoms vibrate harmonically on a rigid slab, with imaginary modes and those under 50 cm⁻¹ raised to that, which understates the entropy of what is loosely bound.", "°C": [200, 300, 400], "forward": {"rev-vdW-DF2_zero_point_change_to_the_top_eV": -0.03, "rev-vdW-DF2_prefactor_over_the_top_at_300_°C_per_s": "3.0e+12", "log10_rate_constant_per_s": {"rev-vdW-DF2": [4.1, 5.5, 6.6], "r²SCAN+rVV10": [3.1, 4.9, 6.2], "optB88-vdW": [3.9, 5.4, 6.5], "RPBE": [3.7, 5.3, 6.4], "range": [1.0, 0.6, 0.4], "range_without_RPBE": [1.0, 0.6, 0.4]}}, "backward": {"rev-vdW-DF2_zero_point_change_to_the_top_eV": -0.01, "rev-vdW-DF2_prefactor_over_the_top_at_300_°C_per_s": "1.8e+12", "log10_rate_constant_per_s": {"rev-vdW-DF2": [12.8, 12.8, 12.7], "r²SCAN+rVV10": [13.0, 13.1, 13.0], "optB88-vdW": [12.8, 12.7, 12.7], "RPBE": [11.4, 11.6, 11.7], "range": [1.6, 1.5, 1.3], "range_without_RPBE": [0.2, 0.4, 0.3]}}}, "in_rev-vdW-DF2": {"apart": {"Al(CH3CH(CH2)CH3)(N(CH3)2)*": "Al to 4 Al and 1 Ti; N to 1 Al", "Al(N(CH3)2)*": "Al to 4 Al and 1 Ti; N to 1 Al", "CH3CH(CH2)CH3*": "C to 1 Al"}, "along_the_path": {"before": {"eV_against_the_top_on_the_structures_mesh": -0.74, "parting_Al1–C2_Å": 2.0, "bonded": "Al to 4 Al and 1 Ti; N to 1 Al"}, "top": {"eV_against_the_top_on_the_structures_mesh": 0.0, "parting_Al1–C2_Å": 2.75, "bonded": "Al to 4 Al and 1 Ti; C to 1 Al; N to 1 Al"}, "after": {"eV_against_the_top_on_the_structures_mesh": -0.05, "parting_Al1–C2_Å": 3.3, "bonded": "Al to 4 Al and 1 Ti; C to 1 Al; N to 1 Al"}}, "at_the_top": {"bonds_to_the_slab_Å": {"Al1–Ti(s)": [2.49], "Al1–Al(s)": [2.64, 2.72, 2.81, 2.85], "C2–Al(s)": [2.09], "N19–Al(s)": [2.21]}, "own_bonds_Å": {"C2–C5": 1.54, "C5–C7": 1.53, "C5–C11": 1.53, "Al1–N19": 1.92, "C15–N19": 1.48, "N19–C20": 1.48}, "bader_charge_e": -1.19, "bader_charges_e": {"Al1": 0.48, "C2": -0.68, "C5": 0.07, "C7": 0.01, "C11": 0.02, "C15": 0.3, "N19": -1.48, "C20": 0.29}, "work_function_eV": {"clean": 4.29, "with_it": 3.67}, "d_band_centre_of_the_bonded_atoms_when_clean_eV": 1.13, "largest_move_of_a_slab_atom_Å": 0.39, "wavenumbers_cm-1": "70i 46 51 78 84 107 115 134 165 185 219 220 232 246 264 270 277 352 364 380 396 527 537 558 795 892 896 931 937 959 1022 1028 1074 1102 1129 1130 1153 1175 1210 1268 1303 1344 1362 1384 1388 1409 1415 1428 1432 1433 1437 1445 1450 1454 2705 2826 2889 2892 2895 2918 2926 2943 2955 2974 2982 2989 2989 2994 2996", "structure_Å": "Al1 0.00 0.00 1.10; C2 1.79 1.63 2.40; H3 0.75 1.99 2.58; H4 2.41 2.49 2.73; C5 2.11 0.44 3.31; H6 1.64 -0.49 2.89; C7 3.61 0.16 3.36; H8 4.02 -0.02 2.35; H9 3.84 -0.72 3.98; H10 4.14 1.03 3.78; C11 1.54 0.62 4.72; H12 2.01 1.49 5.21; H13 1.73 -0.27 5.35; H14 0.46 0.80 4.70; C15 -2.23 -0.14 3.05; H16 -1.75 0.12 4.00; H17 -2.56 0.78 2.55; H18 -3.13 -0.75 3.26; N19 -1.30 -0.90 2.18; C20 -0.88 -2.13 2.87; H21 -0.39 -1.89 3.83; H22 -0.18 -2.70 2.24; H23 -1.75 -2.77 3.08; Ti(s) 0.01 0.18 -1.39; Al(s) -2.14 -1.24 0.16; Al(s) 2.14 -1.26 -0.03; Al(s) -2.06 1.60 -0.07; Al(s) 2.20 1.58 0.35"}}, "notes": ["In rev-vdW-DF2, r²SCAN+rVV10, optB88-vdW the top lies below the reactants or the products, so the barrier is only the rise to the higher of those."], "run_times": ["a search for a fragment's poses with the learned potential PET-MAD (107 atoms): 772 s on 16 vCPUs (AMD EPYC).", "a search for a step's saddles with the learned potential PET-MAD (107 atoms): 2,076 s on 16 vCPUs (AMD EPYC).", "rev-vdW-DF2 search for a saddle and its ends in our DFT code, with the learned potential PET-MAD choosing the steps, 2 runs (107 atoms): 547 to 3,505 s each on 16 vCPUs (Intel Xeon).", "rev-vdW-DF2 relaxation of a slab in our DFT code (84 atoms): 24 s on 16 vCPUs (AMD EPYC).", "rev-vdW-DF2 single point on a slab in our DFT code, with a search for lower electronic states, 3 runs (84 to 107 atoms): 22 to 343 s each on 16 vCPUs (AMD EPYC).", "r²SCAN+rVV10 single point on a slab in our DFT code, with a search for lower electronic states, 2 runs (84 to 107 atoms): 122 to 199 s each on 16 vCPUs (AMD EPYC).", "optB88-vdW single point on a slab in our DFT code, with a search for lower electronic states, 2 runs (84 to 107 atoms): 37 to 55 s each on 16 vCPUs (AMD EPYC).", "RPBE single point on a slab in our DFT code, with a search for lower electronic states, 2 runs (84 to 107 atoms): 27 to 62 s each on 16 vCPUs (AMD EPYC, Intel Xeon).", "searches for saddles and their ends with a learned potential, and not DFT (107 atoms): 38 s on one shared H100.", "rev-vdW-DF2 force constants of an adsorbate by finite differences in our DFT code, 4 runs (107 atoms): 470 to 616 s each on 16 vCPUs (AMD EPYC)."]}